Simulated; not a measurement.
{"formula": "Dy2O3", "space_group": "Ia-3", "property": "the f ion's valence, multiplet and levels, and the gap that they leave", "method": {"name": "the Hubbard-I limit, starting from the crystal as relaxed in r²SCAN", "program": "Elk 10.2.4; Quantum ESPRESSO 7.5 for the free ion's tabulated level and orbital", "run_in": "PBEsol", "as_run": ["Hubbard-I limit, from all-electron PBEsol without spin in Elk, with Dy's 4f electrons held in its core. The model omits their mixing with the bands, and their crystal field. The count is changed on every Dy at once, so a dilute one's levels may differ."], "by_quantity": ["effective moment of the f ion: the free ion's multiplets, at 300 K", "position of the lowest empty 4f level, valence of the f ion: Hubbard-I limit"], "in_general": "All-electron PBEsol holds the f electrons in the core. Half an electron more or fewer gives the energy to gain or lose one. The free ion's multiplets are added, scaled to the lanthanides' measured spectra and ionisation energies (NIST). Mixing, crystal field and relaxation are left out. The loss energy is within 0.4 eV of EuO's and Ce₂O₃'s measured gaps, the gain energy 1 eV under Eu₂O₃'s (arXiv:1203.6771, cond-mat/0503667). Elk gives the crystal's levels, Quantum ESPRESSO the free ion's level and orbital, and TRIQS its multiplets. Our own scripts integrate the orbital's repulsion, add these up and choose the valence.", "caveats": ["PBEsol puts the filled bands too high.", "The f level, and any gap that it sets, moves by about 0.3 eV with the size of the sphere in which the f electrons are held.", "Our PAW files hold the 4f electrons of Dy in the core, as those of a trivalent ion, so its 4f moments and levels are left out unless a method treats that shell by name."]}, "notes": ["Hubbard-I limit, from all-electron PBEsol without spin in Elk, with Dy's 4f electrons held in its core. The model omits their mixing with the bands, and their crystal field. The count is changed on every Dy at once, so a dilute one's levels may differ."], "values": {"f_ion's_valence_in_the_Hubbard-I_limit": 3, "energy_to_lift_an_f_electron_into_the_empty_bands_in_the_Hubbard-I_limit_in_eV": 5.4, "energy_to_bring_an_electron_from_the_filled_bands_into_the_f_shell_in_the_Hubbard-I_limit_in_eV": 6.0, "gap_in_the_Hubbard-I_limit_where_it_is_zero_or_a_4f_level_sets_it_in_eV": null, "PBEsol_gap_of_the_bands_other_than_f_at_the_valence_in_the_Hubbard-I_limit_in_eV": 3.8, "free_f_ion's_effective_moment_at_300_K_in_μB": 10.6}, "structure": {"cell": {"a": 10.598}, "sites": [["Dy", "8a", 0, 0, 0], ["Dy", "24d", 0.2825, 0, 0.25], ["O", "48e", 0.0986, 0.141, 0.6295]], "relaxed_in": "r²SCAN", "starting_structure": "a calculated one from the Materials Project"}, "notes_on_the_results": {"notes": ["Dy is trivalent here, with nine 4f electrons. For each Dy, it would cost 5.4 eV to lift one into the empty bands and 6.0 eV to bring one in from the filled bands.", "With trivalent Dy, the other bands have a gap of 3.8 eV, which PBEsol usually makes 1 to 2 eV too small. PBEsol puts the filled bands too high. With Eu³⁺ filling the cells of 15 hosts, the cost of gaining an electron came out 0.2 to 2 eV under the peak of its charge-transfer absorption in them (Dorenbos, J. Mater. Chem. C 11, 8129, 2023), and least so beside Ti, V or S. The 4f levels lie outside that gap, though they may lie just inside the true one.", "Before rounding, the two costs add up to 11.3 eV. Of that, 3.8 eV is the bands' gap, and −0.7 eV comes from Hund's rules and spin–orbit coupling. The other 8.3 eV is mostly the screened repulsion U between evenly spread 4f electrons, and partly the Fermi level's shift as the other bands fill or empty.", "The free ion's ground multiplet is ⁶H15/2, with g = 1.32 and a saturated moment of 9.9 μB, and the next lies 439 meV higher. Its effective moment at 300 K is 10.6 μB.", "Leaving the ion in an excited multiplet gives further strong peaks, which cost up to 5.1 eV more in photoemission (3.2 for the strongest peak), and up to 2.7 eV more in inverse photoemission."]}, "run_times": {"this_calculation": ["Elk, PBEsol all-electron ground state with f electrons in the core, 3 runs (40 atoms): 32 to 40 min each on 16 vCPUs, summing to 1.8 h."]}}